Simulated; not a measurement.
{"formula": "K14Ba2O9", "space_group": "P-3", "property": "refractive index and optical absorption", "method": {"name": "r²SCAN by independent particles, moved to HSE06's gap, without excitons, local fields, phonons or spin–orbit coupling", "program": "dft", "known_error": "In our tests on 54 crystals with direct gaps over 1.2 eV, it missed the refractive index measured below the gap by 3% on average, while Abbe numbers were about a quarter too high, and absorption near the edge was often only half the measured."}, "notes": ["The onsets share the error of HSE06's gap. In our tests on 150 semiconductors to which it gave 1 to 4 eV, HSE06 missed the measured gap by 0.3 eV on average, and was up to about 1 eV too narrow in ionic ones.", "The remaining notes are on the crystal's structure and ground state.", "The gap in r²SCAN is typically 20 to 30% too narrow, by our tests."], "values": {"refractive_index_at_long_wavelengths": 1.71, "electronic_permittivity": 2.93, "refractive_index_at_589_nm": 1.77, "birefringence_at_long_wavelengths": 0.0, "birefringence_at_589_nm": 0.001, "abbe_number": 16, "onset_of_direct_absorption_at_1_per_μm_eV": 3.38, "onset_above_band_gap_eV": 0.53, "onset_of_direct_absorption_at_10_per_μm_eV": 3.99, "direct_absorption_at_589_nm_per_μm": 0, "efficiency_of_an_ideal_solar_cell_0.5_μm_thick_by_direct_absorption_percent": 2.2}, "structure": {"cell": {"a": 7.824, "c": 10.909}, "sites": [["K", "2c", 0, 0, 0.2567], ["K", "6g", 0.0511, 0.3591, 0.0918], ["K", "6g", 0.0676, 0.6937, 0.412], ["Ba", "2d", "1/3", "2/3", 0.7418], ["O", "1a", 0, 0, 0], ["O", "2d", "1/3", "2/3", 0.9739], ["O", "6g", 0.048, 0.7012, 0.6598]], "relaxed_in": "r²SCAN", "starting_structure": "a calculated one from the Alexandria database"}, "ground_state": {"method": "r²SCAN", "program": "dft", "energy_above_hull_meV_per_atom": 12, "magnetic_order": "none"}, "notes_on_the_results": {"notes": ["Every transition is moved up by 0.89 eV, which makes the least direct gap 2.91 eV, as in HSE06. The band gap in HSE06 is 2.85 eV, and without phonons nothing is absorbed between the two.", "The transition across r²SCAN's least direct gap, at Γ, is forbidden or nearly so: its Kane energy 2|p|²/m is under 0.01 eV. The first transition at that point whose mean Kane energy is 1 eV or more lies 0.75 eV higher.", "Direct absorption that is under 1 per μm, but can still matter in a thick piece, begins at the least direct gap of 2.91 eV.", "Some polarisation reaches 1 per μm at 3.33 eV, and at 3.43 eV all of them do, a spread of 0.10 eV. By axis, it is first reached at 3.33 eV across c and 3.43 eV along c.", "Up to 10 eV, the mean ε₂, smoothed by 0.1 eV, has peaks of 3.9 at 5.5 eV and 2.4 at 8.1 eV.", "Sunlight (AM1.5G) offers 2.7 mA/cm² above the band gap of 2.85 eV, of which a film 500 nm thick on a mirror, with no reflection at its front, absorbs 0.9 by direct transitions. With only the radiative loss of a perfect absorber with that gap, a film's efficiency would be 2.2%."]}, "run_times": {"this_property": ["HSE06 single point with band energies (25 atoms, 18 k-points, bands at 2 k-points): 55 s on 16 vCPUs (Intel Xeon).", "r²SCAN single point with independent-particle optics (25 atoms, 36 k-points, 217 bands, k·p interpolation between the k-points): 85 s on 4 vCPUs (Intel Xeon).", "r²SCAN single point with independent-particle optics (25 atoms, 36 k-points, 1 k-point for the optics, 52 empty bands): 35 s on 4 vCPUs (Intel Xeon).", "Together these used 23 vCPU-minutes."]}}